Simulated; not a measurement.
{"formula": "CoNi3Ge2", "space_group": "P-1", "property": "orbital make-up of the electronic states", "method": {"name": "r²SCAN, with Löwdin's projections of the states", "program": "our DFT code", "known_error": "In our tests on 61 crystals, our DFT code and VASP agreed within 0.05 eV on a centre and 1 point on a share nine times in ten, but another choice of orbitals often changes a share by 10 to 60% of itself, and typically moves a centre by 0.1 eV, or by 0.3 for an early metal's d and 0.7 for a metal's p."}, "notes": ["Our DFT code projects the states on free atoms' orbitals, made orthogonal by Löwdin's method, and our own script averages over energy, so counts and shares are approximate.", "A shell's centre is the mean energy of the middle 80% of its filled states, over all its element's atoms, and its marks are the means around their 10% and 90% points. Its count includes its share of the bonds, so a formally empty shell has one too.", "Energies are from the Fermi level, and states are counted down to −12 eV, or −17 for Ge 4s and Ge 4p. A shell may have gaps between its marks, so its centre is a mean and needn't be a level. Weight in a distant band can pull a mark far out, and the centre too.", "Densities of states are of both spins, and are converged to about 5%, except beside narrow peaks and in dips. Those at the Fermi level are averaged over about 0.1 eV, so beside a steep edge they take in its tail.", "The rest of the states lies in shells that aren't named, such as most elements' outer s, or in no orbital, as between the atoms. Most metals' empty p shells aren't projected on, so their neighbours' counts and shares take in part of that weight.", "The remaining notes are on the crystal's structure and ground state.", "r²SCAN puts the magnetic metals Cr, Fe and Co too low in energy beside many of their compounds, so one that has been made can seem unstable, most of all where that element is among its competing phases.", "r²SCAN can give a metal moments that are too large, or that the real one lacks, and can choose the wrong order."], "caution": "The crystal's structure or ground state is in some doubt; see the notes after the results.", "values": {"filled_shells": {"Co 3d": {"electrons_per_atom": 7.9, "centre_eV": -2.27, "lower_mark_eV": -4.4, "upper_mark_eV": -0.5}, "Ni 3d": {"electrons_per_atom": 8.9, "centre_eV": -2.0, "lower_mark_eV": -3.9, "upper_mark_eV": -0.8}, "Ge 4s": {"electrons_per_atom": 1.5, "centre_eV": -9.58, "lower_mark_eV": -11.5, "upper_mark_eV": -4.1}, "Ge 4p": {"electrons_per_atom": 3.1, "centre_eV": -4.35, "lower_mark_eV": -7.1, "upper_mark_eV": -1.5}}, "states_at_the_fermi_level_per_eV_per_atom": 0.37, "mean_states_per_eV_per_atom_in_ranges_from_the_fermi_level": {"−1.5 to 0 eV": 1.54, "−0.3 to 0 eV": 0.61, "0 to 0.3 eV": 0.36, "0 to 1.5 eV": 0.47}, "shares_at_the_fermi_level_percent": {"Ni 3d": 47, "Co 3d": 31, "Ge 4p": 13, "Ge 4s": 4, "the rest": 5}, "states_at_the_fermi_level_per_eV_per_atom_of_its_element": {"Co 3d": 0.7, "Ni 3d": 0.35, "Ge 4s": 0.041, "Ge 4p": 0.15}}, "structure": {"cell": {"a": 4.955, "b": 4.998, "c": 6.468, "alpha": 71.43, "beta": 71.64, "gamma": 88.39}, "sites": [["Co", "2i", 0.2376, 0.0022, 0.4971], ["Ni", "2i", 0.1351, 0.3847, 0.1528], ["Ni", "2i", 0.247, 0.4992, 0.5029], ["Ni", "2i", 0.3702, 0.1226, 0.8377], ["Ge", "2i", 0.1116, 0.8559, 0.2146], ["Ge", "2i", 0.3915, 0.6482, 0.7725]], "relaxed_in": "r²SCAN", "starting_structure": "a calculated one from the Alexandria database"}, "ground_state": {"method": "r²SCAN", "program": "our DFT code", "energy_above_hull_meV_per_atom": 81, "magnetic_order": "antiferromagnetic"}, "notes_on_the_results": {"notes": ["Within 1.5 eV of the Fermi level the density of states, per eV and atom and averaged over about 0.1 eV, is highest (2.76) at −1.40 eV. It stays above half of that from −2.68 to −0.68 eV, which reaches beyond those 1.5 eV. Within 1.5 eV of the Fermi level it is lowest (0.35) at +0.10 eV.", "The remaining notes are on the crystal's structure and ground state.", "The crystal's relaxation began in space group Ibam with 12 atoms in the primitive cell, and didn't keep that symmetry.", "Against the structure on which the magnetic orders were first compared, the lowest one's relaxation strains the crystal by up to 7.2% and shifts atoms by up to 0.29 Å."]}, "run_times": {"this_property": ["Our DFT code, r²SCAN single point with density of states (24 atoms, 180 k-points, 1,200-point k-mesh for the density of states, spin-polarised): 8.2 min on 16 vCPUs (AMD EPYC)."]}}